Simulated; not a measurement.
{"formula": "CrN", "space_group": "I4_1md", "property": "electron–phonon coupling and superconductivity", "method": {"name": "An attempt at harmonic phonons and their coupling to the electrons by linear response in r²SCAN, without spin–orbit coupling, and then at the isotropic Eliashberg equations, with an assumed μ* of 0.13, the conventional value (arXiv:cond-mat/9604124), which we take at the phonons' root mean square energy", "program": "dft", "known_error": "In our tests on 39 superconductors it gave 0.3 to 5.5 times the measured transition temperature, and typically 1.3 times, on 20 its λ was typically 1.5 times the value inferred from experiment, and a few metals that hardly superconduct, or don't, got transitions of up to 12 K."}, "notes": ["Spin fluctuations are left out, and if they are strong here they would lower the transition, or remove it.", "In our test, V and two compounds of Ni got three to five times their measured transitions, and other crystals that are rich in V, Cr or Ni may too.", "The remaining notes are on the crystal's structure and ground state.", "r²SCAN can give a metal moments that are too large, or that the real one lacks, and can choose the wrong order."], "caution": "Some of these results are doubtful; see the notes after them.", "structure": {"cell": {"a": 2.665, "c": 9.294}, "sites": [["Cr", "4a", 0, 0, 0], ["N", "4a", 0, 0, 0.4164]], "relaxed_in": "r²SCAN", "starting_structure": "a calculated one from the Alexandria database"}, "values": {"electron_phonon_coupling_lambda": null, "superconducting_temperature_K": null}, "ground_state": {"method": "r²SCAN", "program": "dft", "energy_above_hull_meV_per_atom": 360, "magnetic_order": "antiferromagnetic"}, "notes_on_the_results": {"notes": ["No value is given. The ground state has moments, which a run in PBEsol didn't keep, and this calculation is of the crystal without them.", "The run for the linear response has 2.9 times as many states at the Fermi level as the ground state's, so its coupling could be that of another state. Relaxed again, its volume is 4.0% smaller. The run's numbers follow all the same. They may be far off.", "The DFT code relaxed the crystal again in r²SCAN, where its volume is 4.0% smaller. Linear response gave its harmonic phonons and their coupling to the electrons, on a mesh that stands for a supercell 13 Å wide. The electrons' smearing of 0.4 eV, with which the phonons were calculated, can hide a weak charge-density wave. For the sums over the Fermi surface, the phonons and their coupling were interpolated onto a much denser mesh.", "Coupling: λ = 0.48, with 0.67 states per eV per atom at r²SCAN's Fermi level. The phonons that couple have a logarithmic mean of 45.4 meV and a root mean square of 50.9 meV, so λ⟨ω²⟩ = 1257 meV². That product goes inversely as the mass of the atoms that move, so it weighs light atoms most, and compares the strength of scattering only between crystals of like masses. The highest phonon is 87.9 meV.", "Phonons under 43.2 meV give half of λ. By wavevector, the 44% of the zone that couples most strongly gives half. The three lowest of the 12 branches give 37%. By the atoms that move, Cr gives 0.30 and N gives 0.18.", "Transition: the isotropic Eliashberg equations give 2.9 K with an assumed repulsion of μ* = 0.13 at the phonons' root mean square energy, 5.2 K with 0.10 and 1.4 K with 0.16. McMillan's formula gives 3.3 K, and Allen and Dynes's 3.4 K.", "The anisotropic equations, which let the gap vary over the Fermi surface as it can in a clean crystal, and follow the density of states away from the Fermi level, give 4.7 K. At a quarter of that temperature, the middle 90% of the states at the Fermi level have gaps of 0.25 to 0.92 meV, a spread of 110% of their mean.", "The coupling makes the electrons 1 + λ = 1.48 times as heavy, and with that their heat capacity over the temperature is γ = 4.70 mJ/(mol K²) per formula unit. The bands alone give a plasma energy of E = 4.3 eV and a Fermi speed of v = 0.29 × 10⁶ m/s, in the mean over directions. Without defects, the London penetration depth is then ħc√(1 + λ)/E = 55 nm. Mitrović's fit gives a superconducting gap of Δ = 0.449 meV for the isotropic transition, and so a coherence length of ħv/(πΔ(1 + λ)) = 91.7 nm.", "With an eighth of the points on the mesh for the Fermi surface, λ comes out within 1%, and the transition within 0.1 K. The full mesh's density of states is within 3% of the converged one. The phonons' own mesh wasn't refined. The phonons were calculated directly at none of the wavevectors that would double the primitive cell, so an instability there could be missed.", "The remaining notes are on the crystal's structure and ground state.", "The crystal lies 360 meV per atom above another structure of this formula, a measured one (COD 9016422) in space group Fm-3m.", "In its magnetic order, a distortion strains the crystal by up to 1.1% and shifts atoms by up to 0.04 Å, which is averaged out in the structure that is given."]}, "run_times": {"this_property": ["r²SCAN single point (4 atoms, 288 k-points): 3 s on 4 vCPUs (Intel Xeon).", "r²SCAN relaxation (4 atoms, 1,125 k-points, 7 steps): 7 s on 4 vCPUs (Intel Xeon).", "r²SCAN relaxation (4 atoms, 6,561 k-points, 5 steps): 6 s on 16 vCPUs (AMD EPYC).", "r²SCAN DFPT electron–phonon coupling with its ground state, Boltzmann resistivity and Eliashberg equations (4 atoms, 2,025 k-points, 75-point q-mesh, 38,400-point fine k- and q-mesh): 30 min on 60 vCPUs (AMD EPYC).", "Together these used 30 vCPU-hours."]}}